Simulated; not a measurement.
{"formula": "CoPtO2", "space_group": "R-3m", "property": "optical response and colour of a metal", "method": {"name": "r²SCAN+U (U = 2.3 eV on Co)", "program": "dft", "known_error": "In our tests on 21 metals, its reflectance near 633 nm missed the measured one by 4 percentage points in the median, but by 19 to 28 in copper, TiN and AuAl₂, and in an earlier test by 38 in VN."}, "notes": ["The spectrum is that of independent particles, without local fields or spin–orbit coupling. The free electrons' damping isn't calculated, but taken as 0.1 eV. The transitions between bands are smeared by 0.1 eV, and their lifetimes, which would smooth peaks and dips, are left out.", "Correlation, which makes the electrons of a narrow d band heavier, is left out, so the real plasma energies are probably lower.", "The lowest plasmon is taken as the first energy at which ε₁ rises through zero with an ε₂ under 2, or under 5 if that zero is sharp. The strongest peak of energy loss can lie far higher."], "caution": "The crystal's structure or ground state is in some doubt; see the notes after the results.", "structure": {"cell": {"a": 2.825, "c": 17.808}, "sites": [["Co", "3a", 0, 0, 0], ["Pt", "3b", 0, 0, 0.5], ["O", "6c", 0, 0, 0.3879]], "relaxed_in": "r²SCAN+U (U = 2.3 eV on Co)", "starting_structure": "a calculated one from the Materials Project"}, "values": {"unscreened_plasma_energy_of_free_electrons_eV": 4.85, "least_unscreened_plasma_energy_over_polarisations_eV": 0.18, "polarisation_of_plasmon_and_onset": "across c", "lowest_plasmon_eV": 5.48, "interband_onset_eV": null, "reflectance_percent": {"450 nm": 45, "550 nm": 37, "633 nm": 41, "650 nm": 43}, "permittivity_at_633_nm": {"ε1": 5.3, "ε2": 4.6}, "dip_in_reflectance": {"wavelength_nm": 570, "reflectance_percent": 35}, "interband_ε2": {"0.5 eV": 12, "0.75 eV": 12, "1 eV": 8.3, "1.25 eV": 6.9, "1.5 eV": 5.9, "2 eV": 4.2, "3 eV": 14, "5 eV": 3.7}, "colour_CIELAB": {"L*": 68, "a*": 5, "b*": -7, "C*": 8}, "sunlight_absorbed_by_an_opaque_piece_percent": 49, "daylight_through_a_10_nm_film_percent": 42, "width_of_hyperbolic_range_eV": 1.06, "absorption_of_a_small_sphere_in_water_um2_per_um3": {"400 to 700 nm": 16, "700 to 1350 nm": 6.7}, "mean_interband_ε2_from_800_to_2500_nm": 9.0}, "ground_state": {"method": "r²SCAN+U", "program": "dft", "energy_above_hull_meV_per_atom": 0, "magnetic_order": "none"}, "notes_on_the_results": {"notes": ["A reflectance is a flat surface's at normal incidence, and the colour is that of its mirror reflection in daylight. They and ε are means over polarisations. The film is free-standing, and the sunlight is AM1.5G. The sphere is far smaller than the wavelength, and a value for a range is a mean over photon energy. The dip is the lowest clear local minimum from 390 to 750 nm, and its place is only rough.", "The crystal is so anisotropic that the film is calculated from the whole tensor of ε, and not from its mean. The film's value is the daylight that passes through flat grains which are much wider than the wavelength, averaged over all their orientations, for unpolarised light that falls face on. A single crystal 10 nm thick would pass 38 to 50%, depending on its orientation. A film whose grains are far smaller than its thickness would pass 42%, by Bruggeman's effective medium. We haven't tested either model of the grains against a measured film, and grains of a size between them can give a value outside both.", "The free electrons' plasma energy is 4.85 eV (5.9 across c and 0.2 along c). The plasmon is given for light polarised across c, where the crystal conducts best. That polarisation's ε₁ first rises through zero at 2.07 eV, but with an ε₂ of 6.5 that is too damped to count as a plasmon. The lowest zero that is sharp, or has little loss, is the plasmon at 5.48 eV. By axis, the lowest plasmons are: 5.48 eV (a zero at 2.07 eV is too damped) across c and 4.10 eV along c.", "Up to 8 eV, the mean ε₂ of the transitions between bands has local peaks of 13 at 0.6 eV, 19 at 2.8 eV and 7.0 at 7.1 eV. For light polarised across c, the ε₂ of the transitions between bands is already over 1 at 0.3 eV, the lowest energy that is looked at, so no onset is given. A clear window, in which it stays under 1 just above the plasmon, is looked for only where the plasmon lies under 5 eV.", "At 633 nm, by axis, ε is −1.6 + 6.9i across c and 19 + 0.12i along c. Depending on the polarisation, it reflects 42% across c and 39% along c, a contrast of 3 points.", "Between 0.5 and 5 eV, a small sphere of it in water absorbs with its most prominent peak at 1.97 eV, where its cross-section for each volume is 19 μm² per μm³ and ε is −1.4 + 6.8i for the polarisation that absorbs most. By 5 eV that cross-section has risen further, to 90. The sphere's plasmon needs ε₁ near −3.5 and a small ε₂.", "From 0.3 eV, the lowest energy that is looked at, to 1.36 eV the crystal is hyperbolic: ε₁ is negative for one polarisation and positive for another, and in both larger in size than ε₂. The loss matters least at 0.36 eV, where ε is −219 + 78i across c and 12 + 0.07i along c. Its upper end is set by the negative ε₁, where ε is −11 + 11i across c.", "The remaining notes are on the crystal's structure and ground state.", "The crystal comes out as a metal with its U, which suits insulators: a U favours moments, and an order of charges or orbitals that would open a gap can be missed."]}, "run_times": {"this_property": ["r²SCAN+U single point with independent-particle optics (4 atoms, 6,272 k-points, 25 empty bands): 28 min on 4 vCPUs (AMD EPYC)."]}}